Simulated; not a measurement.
{"formula": "LaAuIn2", "space_group": "I4/mmm", "property": "orbital make-up of the electronic states", "method": {"name": "r²SCAN, with Löwdin's projections of the states", "program": "our DFT code", "known_error": "In our tests on 61 crystals, our DFT code and VASP agreed within 0.05 eV on a centre and 1 point on a share nine times in ten, but another choice of orbitals often changes a share by 10 to 60% of itself, and typically moves a centre by 0.1 eV, or by 0.3 for an early metal's d and 0.7 for a metal's p."}, "notes": ["Our DFT code projects the states on free atoms' orbitals, made orthogonal by Löwdin's method, and our own script averages over energy, so counts and shares are approximate.", "A shell's centre is the mean energy of the middle 80% of its filled states, over all its element's atoms, and its marks are the means around their 10% and 90% points. Its count includes its share of the bonds, so a formally empty shell has one too.", "Energies are from the Fermi level, and states are counted down to −12 eV, or −17 for La 5d, In 5s and In 5p. A shell may have gaps between its marks, so its centre is a mean and needn't be a level. Weight in a distant band can pull a mark far out, and the centre too.", "Densities of states are of both spins, and are converged to about 5%, except beside narrow peaks and in dips. Those at the Fermi level are averaged over about 0.1 eV, so beside a steep edge they take in its tail.", "The rest of the states lies in shells that aren't named, such as most elements' outer s, or in no orbital, as between the atoms. Most metals' empty p shells aren't projected on, so their neighbours' counts and shares take in part of that weight.", "The d shell of La is wide enough to take in part of the neighbours' states, so its weight in the filled states and at the Fermi level can be too high.", "The f shell of La is empty in the free atom, so its count is mixed in from other states, and its weight in the filled states and at the Fermi level depends much on the projection.", "These states are calculated without spin–orbit coupling, which would split Au 5d and In 5p."], "values": {"filled_shells": {"La 5d": {"electrons_per_atom": 2.4, "centre_eV": -2.47, "lower_mark_eV": -5.9, "upper_mark_eV": -0.4}, "La 4f": {"electrons_per_atom": 0.2, "centre_eV": -1.99, "lower_mark_eV": -5.0, "upper_mark_eV": -0.1}, "Au 5d": {"electrons_per_atom": 9.6, "centre_eV": -4.68, "lower_mark_eV": -5.5, "upper_mark_eV": -3.6}, "In 5s": {"electrons_per_atom": 1.2, "centre_eV": -5.09, "lower_mark_eV": -7.4, "upper_mark_eV": -2.0}, "In 5p": {"electrons_per_atom": 1.9, "centre_eV": -2.42, "lower_mark_eV": -6.1, "upper_mark_eV": -0.4}}, "states_at_the_fermi_level_per_eV_per_atom": 0.48, "mean_states_per_eV_per_atom_in_ranges_from_the_fermi_level": {"−1.5 to 0 eV": 0.58, "−0.3 to 0 eV": 0.51, "0 to 0.3 eV": 0.37, "0 to 1.5 eV": 0.5}, "shares_at_the_fermi_level_percent": {"In 5p": 43, "La 5d": 30, "In 5s": 9, "La 4f": 6, "Au 5d": 4, "the rest": 8}, "states_at_the_fermi_level_per_eV_per_atom_of_its_element": {"La 5d": 0.57, "La 4f": 0.11, "Au 5d": 0.07, "In 5s": 0.085, "In 5p": 0.42}}, "structure": {"cell": {"a": 4.901, "c": 17.028}, "sites": [["La", "4e", 0, 0, 0.1376], ["Au", "4d", 0, 0.5, 0.25], ["In", "4c", 0, 0.5, 0], ["In", "4e", 0, 0, 0.3571]], "relaxed_in": "r²SCAN", "starting_structure": "a calculated one from the Alexandria database"}, "ground_state": {"method": "r²SCAN", "program": "our DFT code", "energy_above_hull_meV_per_atom": 59, "magnetic_order": "none"}, "notes_on_the_results": {"notes": ["Within 1.5 eV of the Fermi level the density of states, per eV and atom and averaged over about 0.1 eV, is highest (0.76) at −0.80 eV. It stays above half of that from −1.68 to −0.33 eV, which reaches beyond those 1.5 eV. Within 1.5 eV of the Fermi level it is lowest (0.35) at +0.20 eV.", "The remaining notes are on the crystal's structure and ground state.", "Another structure of this formula, one from Alexandria in space group Cmcm, lies 39 meV per atom below the crystal."]}, "run_times": {"this_property": ["Our DFT code, r²SCAN single point with density of states (8 atoms, 8×8×8 k-mesh, 14×14×14 k-mesh for the density of states): 25 s on 16 vCPUs (AMD EPYC)."]}}